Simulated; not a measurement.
{"material": "amorphous In₆₀Ga₃₅Sn₅ oxide", "family": "amorphous oxide semiconductors", "design": {"base": "In", "second": "Ga", "second_percent": 35, "third": "Sn", "third_percent": 5, "fourth": null, "fourth_percent": 0}, "nominal_atomic_percent": {"Ga": 13.86, "In": 23.76, "O": 60.4, "Sn": 1.98}, "method": "The learned potential PET-MAD-S 1.6 cooled 6 melts of about 101 atoms (starting temperature 3200 to 3600 K) at 71 to 80 K/ps, with its pressure corrected to DFT's, to 45% of their starting temperature, and then to 300 K in a few ps. r²SCAN+rVV10 then relaxed each glass's atoms and volume at 0 K. Springs kept the hot anions from pairing. So fast a quench leaves more disorder than a real glass has, and the composition may really crystallise or unmix. VASP then calculated the cells in r²SCAN+rVV10 at one k-point, without spin. A cell counts as relaxed if no force is over 0.15 eV/Å. A learned potential proposes how the ions follow a strain or a field, and directions in which it slides are pinned. That can leave one cell's modulus a fifth too high. The moduli are Voigt's averages, an upper bound. Neighbours are counted within 1.32 times the cation's usual distance to its three nearest anions, and their means are over the cations. The mean bond length averages each kind of bond's median. The formation energy is from the elements' crystals and molecules, whose runs had their own cutoff and k-meshes, with no correction. The electrons' responses are plain r²SCAN's. ε∞ is from our DFT code, by perturbation theory on a 3×3×3 mesh, with the cells as VASP had relaxed them. The ions' part of κ is VASP's, with Born charges from a finite field at one k-point. The spectrum is VASP's, of independent electrons on a 3×3×3 mesh, with the empty bands raised by HSE06's shift. Tauc's line is fitted where α is 30,000 to 200,000 per cm, and no gap is given where it ends well below the cells' lowest transitions. The index is at 633 nm, from our DFT code's ε∞, with that spectrum's dispersion.", "check_against_measurements": {"summary": "Against measurements on dense films and bulk glasses of oxides and oxynitrides, this method's mean error, and its root-mean-square error in a change, were: density 1% low and 5% (45 cases); Young's modulus 18% low and 21% (29 cases); index 1% high and 3% (34 cases); dielectric constant κ 3% low and 37% (76 cases); Tauc gap 13% low and 23% (31 cases, and 1 with no value). Over amorphous materials of all sorts, they were 1% high and 2% for 50 bond lengths, and 1% high and 13% for 53 coordination numbers. No formation energy or thermal conductivity was compared. Those cases had ε∞ from VASP's finite field at one k-point, so the index and κ with our DFT code's ε∞ haven't been compared with measurements.", "properties": {"density": {"bar": "met", "least_change_taken_as_resolved": "12%"}, "Young's modulus": {"bar": "missed, with an error in a change of 21% (23% among films), against a bar of 11% and 64% for predicting no change", "least_change_taken_as_resolved": "26%"}, "refractive index": {"bar": "missed, with an error in a change of 4.1% among films, against a bar of 3.5% and 19% for predicting no change", "least_change_taken_as_resolved": "7%"}, "dielectric constant κ": {"bar": "missed, with an error in a change of 37% (45% among films), against a bar of 15% and 90% for predicting no change", "least_change_taken_as_resolved": "57%"}, "mean bond length": {"bar": "missed, with an error in a change of 2.7% among films, against a bar of 2% and 22% for predicting no change", "least_change_taken_as_resolved": "4%"}, "mean coordination number": {"bar": "missed, with an error in a change of 13% (15% among films), against a bar of 10% and 69% for predicting no change", "least_change_taken_as_resolved": "17%"}}}, "density_g_per_cm3": {"mean": 6.461, "standard_error": 0.012, "cells": 6}, "youngs_modulus_gpa": {"mean": 112.816, "standard_error": 7.203, "cells": 6}, "refractive_index": {"mean": 2.124, "standard_error": 0.005, "cells": 4}, "static_dielectric_constant": {"mean": 15.954, "standard_error": 0.311, "cells": 4}, "mean_coordination": {"mean": 5.396, "standard_error": 0.048, "cells": 6}, "mean_bond_length_angstrom": {"mean": 2.083, "standard_error": 0.002, "cells": 6}, "formation_energy_ev_per_atom": {"mean": -1.857, "standard_error": 0.007, "cells": 6}, "reuss_lower_bound_on_youngs_modulus_gpa": 101.712, "neighbours": {"Ga": {"O": {"number": 4.655, "median_distance_angstrom": 1.901}}, "In": {"O": {"number": 5.792, "median_distance_angstrom": 2.17}}, "O": {"Ga": {"number": 1.068, "median_distance_angstrom": 1.901}, "In": {"number": 2.279, "median_distance_angstrom": 2.17}, "Sn": {"number": 0.191, "median_distance_angstrom": 2.054}}, "Sn": {"O": {"number": 5.833, "median_distance_angstrom": 2.054}}}, "notes_on_the_results": {"remarks": ["HSE06's highest filled and lowest empty levels at Γ, which may be a defect's, lie 2.43, 2.51, 2.37, 2.29 eV apart in the cells. It puts the six levels on each side of the gap 1.10 eV further apart, on average, than r²SCAN does.", "No Tauc gap is given, since the fitted line ends below the cells' lowest transitions.", "The cells' own indices are 2.126, 2.112, 2.136, 2.121, and those cells' mean density is 6.450 g/cm³."]}, "run_times": ["r²SCAN response to a field in our DFT code, 4 runs (101 atoms): 31 to 35 s each on one H100."]}